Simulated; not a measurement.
{"material": "ZrO2 with Sc on 6.25% of the cation sites and compensating vacancies on 1.56% of the O sites, as a (001) film at -2% biaxial strain", "series": ["Fluorite oxides with 2 Sc on cation sites and 1 anion vacancy, in a cell of 32 formula units, as a (001) film at -2% strain: the host changes", "ZrO2 with 2 X on cation sites and 1 anion vacancy, in a cell of 32 formula units, as a (001) film at -2% strain: the element X changes", "ZrO2 with 2 Sc on cation sites and 1 anion vacancy, in a cell of 32 formula units, as a (001) film: the strain changes", "ZrO2 with 2n Sc on cation sites and n anion vacancies, in a cell of 32 formula units, as a (001) film at -2% strain: the number n changes"], "method": "Plane-wave PAW DFT in our DFT code, with static nuclei, in a neutral periodic cell of 32 formula units, Zr30Sc2O63. Structures were searched with the learned potential PET-MAD, which also proposed the steps, and relaxed on r²SCAN+rVV10's forces at the k-point (¼, ¼, ¼). Values in r²SCAN, PBEsol and LDA are each relaxed again in that functional, on its own lattice, and HSE06's are single points on the r²SCAN+rVV10 structures. Energies, gaps and charges are taken on four k-points that include Γ, after a search for lower electronic states, which also tries spin in the main method, and in the others if the gap is narrow. A gap is between the last filled and the first empty level there, a defect's included. The smooth cutoff is centred at 570 eV, or 510 eV in HSE06. The film is a bulk cell with no surfaces, whose plane is held at this strain from the same composition's stress-free polar phase (positive is tensile). It can stretch and shear out of that plane. The polar phase's long axis is a, its polar and spacer layers alternate along b, and its polar axis is c. Space groups are those of the pure oxides. The starting state was tested for a plateau by relaxing its atoms further, towards 0.001 eV/Å, and then its cell if they moved, and any fall of over 0.5 meV per formula unit was kept. The reversed states and any minimum on a route weren't tested so. The cations are in one fixed quasi-random arrangement. Coordinations are Hoppe's effective ones, with their weighted bond lengths. The dopants' and vacancies' sites aren't searched again in the reversed state, so it can differ in energy. Uniform reversal is a climbing elastic band on which the rows of anions along c are held in step, as is the ions' net shift along a and b. The atoms are otherwise free. A barrier is its top over the starting state. That top wasn't tested for a second unstable direction, so a lower way may lie beside it. The polarisation is half the charge that a reversal moves along c, by Berry phases. Those phases, and the images' and the reversed state's energies, are at (¼, ¼, ¼). The steepest slope is the field along c at which the band's own path would run downhill throughout. Nothing is relaxed in a field, so it only estimates the intrinsic coercive field. Real films switch by nuclei and moving walls, at lower fields. The free path holds no atoms, and its barrier depends on the cell's size. It was searched with PET-MAD, on which its way between the saddles rests. The other methods have only the saddle that is highest in the main one.", "known_errors": ["The checks against measurements give mean differences, for r²SCAN+rVV10 unless another method is named. Our marks were set beforehand. A value's is in brackets, and changes between compositions or stresses have to be within 50% of their size, with 80% going the right way.", "The polarisation by the tetragonal route, against spontaneous ones inferred from Y-doped HfO2 films: 12% off on 3 values (mark 20%). This met our marks.", "That polarisation, against √3 times the remanent one of (111) HfO2 films with Ce, Y or Zr: 2.1 times as large on 5 values (mark 20%); the changes are 46% off; 2 of 2 go the right way. This missed our marks. A remanent value counts only the part of a film that is polar and switches.", "The steepest slope of a uniform reversal's energy against its polarisation, on the route where it's least, against the coercive fields along c of (111) HfO2 films with Ce, Y or Zr: 7.7 times as large on 5 values (mark 50%). This missed our marks. Films switch by nuclei and moving walls.", "Barriers have no measured values. Other dopants weren't checked, nor the effects of vacancies or strain.", "VASP's r²SCAN+rVV10 differs by 4% on 22 barriers (of 74 meV per formula unit on average).", "In undoped crystals, on 24 barriers (of 106 meV per formula unit on average), the differences from the RPA are 5% for r²SCAN+rVV10, 7% for r²SCAN, 5% for PBEsol, 9% for LDA and 12% for HSE06.", "The free path is searched twice, the second time harder, and the lower sound one is kept. ", "Our DFT code warns that the Berry phases' mesh is coarse, but 2×2×4 k-points changed 15 polarisations by 0.3% at most.", "Another quasi-random arrangement of the dopants changed 48 uniform barriers by 11% on average, and 37 meV per formula unit at most."], "doubts": ["Some of these results are doubtful; see the notes after them."], "starting_state": {"r²SCAN+rVV10": {"a_b_c_A": [5.155, 4.959, 5.162], "angles_deg": [89.9, 89.8, 90.0], "volume_per_cation_site_A3": 32.99, "by_element": {"Sc": {"coordination": 6.3, "bond_A": 2.122, "bader_charge_e": 2.11}, "Zr": {"coordination": 6.7, "bond_A": 2.127, "bader_charge_e": 2.68}, "O": {"coordination": 3.4, "bond_A": 2.125, "bader_charge_e": -1.34}}, "mean_anion_shifts_from_fluorite_A": {"tetragonal_along_a": 0.33, "polar_along_c": 0.286, "antipolar_along_c": 0.282}, "mean_stress_in_the_plane_GPa": -9.6}, "gap_eV": {"r²SCAN+rVV10": 3.78, "HSE06": 4.91}}, "uniform_reversal": {"by the tetragonal structure": {"motion": "The threefold oxygens go back through their fluorite sites, and the same layers end polar.", "barrier_meV_per_formula_unit": {"r²SCAN+rVV10": 31.2, "r²SCAN": 31.7, "HSE06": 29.5}, "polarisation_uC_per_cm2": {"r²SCAN+rVV10": 55.7, "r²SCAN": 54.4, "PBEsol": 56.1, "LDA": 56.6}, "steepest_slope_as_a_field_there_and_back_MV_per_cm": {"r²SCAN+rVV10": [8.4, 8.0], "r²SCAN": [8.4, 8.0], "PBEsol": [7.9, 7.6], "LDA": [10.0, 10.1]}, "reversed_state's_energy_meV_per_formula_unit": {"PBEsol": 4.6, "LDA": 4.5}, "r²SCAN+rVV10": {"tetragonal_minimum": "yes", "anions'_mean_travel_against_the_cations_A": 0.57, "effective_charge_of_an_anion_over_that_travel_e": -2.04, "images": {"charge_switched_uC_per_cm2": [0.0, 7.2, 15.3, 25.1, 32.9, 42.5, 55.1, 68.2, 78.7, 86.9, 96.6, 104.2, 111.4], "energy_meV_per_formula_unit": [0.0, 6.1, 19.8, 28.4, 23.9, 10.3, -0.3, 10.9, 26.2, 31.1, 23.2, 10.9], "largest_force_left_eV_per_A": 0.04}}, "top": {"r²SCAN+rVV10": {"a_b_c_A": [5.155, 4.959, 5.156], "angles_deg": [90.1, 90.2, 90.0], "volume_per_cation_site_A3": 32.95, "by_element": {"Sc": {"coordination": 6.2, "bond_A": 2.116, "bader_charge_e": 2.12}, "Zr": {"coordination": 6.5, "bond_A": 2.126, "bader_charge_e": 2.69}, "O": {"coordination": 3.3, "bond_A": 2.125, "bader_charge_e": -1.35}}, "mean_anion_shifts_from_fluorite_A": {"tetragonal_along_a": 0.274, "polar_along_c": -0.15, "antipolar_along_c": -0.12}, "mean_stress_in_the_plane_GPa": -9.7}, "gap_eV": {"r²SCAN+rVV10": 4.23, "HSE06": 5.36}}}, "with the layers changing roles": {"motion": "The spacer layers turn polar as the polar ones turn into spacers. Halfway is the Pbcn structure, or the tetragonal one where the antipolar shift vanishes.", "barrier_meV_per_formula_unit": {"r²SCAN+rVV10": 39.3, "r²SCAN": 39.0, "PBEsol": 36.9, "HSE06": 36.6}, "polarisation_uC_per_cm2": {"r²SCAN+rVV10": 55.1, "r²SCAN": 53.8, "PBEsol": 55.4, "LDA": 56.0}, "steepest_slope_as_a_field_there_and_back_MV_per_cm": {"r²SCAN+rVV10": [8.7, 7.2], "r²SCAN": [8.3, 7.0], "PBEsol": [8.2, 6.5], "LDA": [11.3, 9.5]}, "reversed_state's_energy_meV_per_formula_unit": {"r²SCAN+rVV10": 17.6, "r²SCAN": 17.4, "PBEsol": 17.8, "LDA": 18.4}, "antipolar_shift_near_halfway_A": {"r²SCAN+rVV10": 0.0, "r²SCAN": 0.0, "PBEsol": 0.0, "LDA": 0.0}, "r²SCAN+rVV10": {"anions'_mean_travel_against_the_cations_A": 0.563, "effective_charge_of_an_anion_over_that_travel_e": -2.05, "images": {"charge_switched_uC_per_cm2": [0.0, 11.5, 22.6, 33.7, 43.4, 50.9, 55.9, 61.0, 69.3, 78.8, 88.5, 99.3, 110.2], "energy_meV_per_formula_unit": [0.0, 13.2, 27.7, 23.5, 10.3, 2.6, 1.2, 3.7, 14.9, 31.5, 39.3, 17.6], "largest_force_left_eV_per_A": 0.03}}, "top": {"r²SCAN+rVV10": {"a_b_c_A": [5.155, 4.959, 5.159], "angles_deg": [90.6, 90.6, 90.0], "volume_per_cation_site_A3": 32.96, "by_element": {"Sc": {"coordination": 6.1, "bond_A": 2.112, "bader_charge_e": 2.11}, "Zr": {"coordination": 6.5, "bond_A": 2.124, "bader_charge_e": 2.69}, "O": {"coordination": 3.3, "bond_A": 2.124, "bader_charge_e": -1.35}}, "mean_anion_shifts_from_fluorite_A": {"tetragonal_along_a": 0.281, "polar_along_c": -0.158, "antipolar_along_c": 0.133}, "mean_stress_in_the_plane_GPa": -10.2}, "gap_eV": {"r²SCAN+rVV10": 4.16, "HSE06": 5.28}}}, "across the cation planes": {"motion": "The threefold oxygens go on through a plane of cations, by the Pbcm structure. That moves charge the opposite way to the other two routes.", "barrier_meV_per_formula_unit": {"r²SCAN+rVV10": 119.1, "r²SCAN": 129.0, "PBEsol": 118.7, "HSE06": 146.2}, "polarisation_uC_per_cm2": {"r²SCAN+rVV10": 65.1, "r²SCAN": 65.8, "PBEsol": 65.3, "LDA": 66.8}, "steepest_slope_as_a_field_there_and_back_MV_per_cm": {"r²SCAN+rVV10": [16.8, 16.3], "r²SCAN": [16.3, 16.9], "PBEsol": [16.8, 18.1]}, "reversed_state's_energy_meV_per_formula_unit": {"r²SCAN+rVV10": 1.4, "r²SCAN": 1.4, "PBEsol": 1.4, "LDA": 1.4}, "no_field": "In LDA the band takes another way, or is too irregular for one.", "r²SCAN+rVV10": {"anions'_mean_travel_against_the_cations_A": 0.698, "effective_charge_of_an_anion_over_that_travel_e": -1.95, "images": {"charge_switched_uC_per_cm2": [0.0, 7.4, 16.4, 25.8, 36.1, 46.7, 57.6, 57.4, 82.9, 93.8, 104.2, 114.2, 123.0, 130.2], "energy_meV_per_formula_unit": [0.0, 6.2, 27.3, 59.1, 90.7, 111.9, 118.9, 118.8, 112.6, 91.5, 58.8, 27.1, 7.3, 1.4], "largest_force_left_eV_per_A": 0.08}}, "top": {"r²SCAN+rVV10": {"a_b_c_A": [5.155, 4.959, 5.124], "angles_deg": [89.6, 89.8, 90.0], "volume_per_cation_site_A3": 32.74, "by_element": {"Sc": {"coordination": 5.5, "bond_A": 2.088, "bader_charge_e": 2.1}, "Zr": {"coordination": 6.3, "bond_A": 2.122, "bader_charge_e": 2.67}, "O": {"coordination": 3.2, "bond_A": 2.111, "bader_charge_e": -1.34}}, "mean_anion_shifts_from_fluorite_A": {"tetragonal_along_a": 0.377, "polar_along_c": 0.593, "antipolar_along_c": 0.598}, "mean_stress_in_the_plane_GPa": -5.5}, "gap_eV": {"r²SCAN+rVV10": 3.46, "HSE06": 4.62}}}}, "easiest_uniform_route": {"r²SCAN+rVV10": "by the tetragonal structure", "r²SCAN": "by the tetragonal structure", "HSE06": "by the tetragonal structure"}, "lowest_free_path_found": {"search": "PET-MAD relaxed 14 paths, towards 3 reversed states. The one that was kept, by its r²SCAN+rVV10 top, began as the route across the cation planes, taken by single rows of oxygen. It has 5 high summits in PET-MAD, of which r²SCAN+rVV10 refined 1.", "barrier_meV_per_formula_unit": {"r²SCAN+rVV10": 26.1, "r²SCAN": 25.8, "PBEsol": 24.5, "HSE06": 28.8}, "PET-MAD": {"deepest_well_on_the_way_under_both_polar_states_meV_per_formula_unit": 35}, "r²SCAN+rVV10": {"barrier_eV_per_cell": 0.84, "barrier_over_the_lowest_uniform_one": 0.84, "rows_of_oxygen_at_the_top": {"under a fifth of the way": 0, "on their way": 3, "over four fifths of the way": 5}}, "top": {"r²SCAN+rVV10": {"a_b_c_A": [5.155, 4.959, 5.181], "angles_deg": [92.4, 90.1, 90.0], "volume_per_cation_site_A3": 33.08, "by_element": {"Sc": {"coordination": 6.3, "bond_A": 2.122, "bader_charge_e": 2.11}, "Zr": {"coordination": 6.6, "bond_A": 2.123, "bader_charge_e": 2.68}, "O": {"coordination": 3.4, "bond_A": 2.119, "bader_charge_e": -1.34}}, "mean_anion_shifts_from_fluorite_A": {"tetragonal_along_a": 0.3, "polar_along_c": 0.868, "antipolar_along_c": 0.865}, "mean_stress_in_the_plane_GPa": -8.9}, "gap_eV": {"r²SCAN+rVV10": 3.9, "HSE06": 5.07}}}, "changes": {"from": "ZrO2 with Sc on 6.25% of the cation sites and compensating vacancies on 1.56% of the O sites, as a (001) film at 0% biaxial strain", "the barrier to uniform reversal by the tetragonal structure, in meV per formula unit": {"r²SCAN+rVV10": -0.7, "r²SCAN": -0.5, "HSE06": -2.6, "methods_agree_on_the_sign": "too close to tell"}, "the barrier to uniform reversal with the layers changing roles, in meV per formula unit": {"r²SCAN+rVV10": 3.4, "r²SCAN": 4.2, "PBEsol": 1.3, "LDA": -1.0, "HSE06": 2.1, "methods_agree_on_the_sign": "too close to tell"}, "the barrier to uniform reversal across the cation planes, in meV per formula unit": {"r²SCAN+rVV10": -15.8, "r²SCAN": -16.8, "PBEsol": -18.8, "HSE06": -19.0, "methods_agree_on_the_sign": "yes among these, but there is no value in LDA"}, "the barrier on the lowest free path found, in meV per formula unit": {"r²SCAN+rVV10": -4.0, "r²SCAN": -4.5, "PBEsol": -3.1, "HSE06": -3.7, "methods_agree_on_the_sign": "too close to tell", "note": "The other case's record lists a doubt on this."}, "the polarisation that reverses by the tetragonal structure, in μC/cm²": {"r²SCAN+rVV10": 6.1, "r²SCAN": 6.6, "PBEsol": 5.8, "LDA": 4.6, "methods_agree_on_the_sign": "yes"}, "the polarisation that reverses across the cation planes, in μC/cm²": {"r²SCAN+rVV10": -1.3, "PBEsol": -0.9, "LDA": 0.4, "methods_agree_on_the_sign": "no"}}, "r²SCAN+rVV10_structure_at_the_top_by_the_tetragonal_structure": {"cell_A": [[10.31, 0.0, 0.0], [0.0, 9.918, 0.0], [-0.04, -0.013, 10.312]], "fractional_positions": {"Sc": "0.9853 0.0069 0.0325; 0.2506 0.5153 0.2904", "Zr": "0.9926 0.0059 0.5287; 0.0133 0.2481 0.2762; 0.0053 0.2454 0.7791; 0.9930 0.5055 0.0326; 0.9930 0.5034 0.5249; 0.0108 0.7518 0.2728; 0.0102 0.7462 0.7821; 0.2581 0.0068 0.2782; 0.2562 0.9976 0.7731; 0.2308 0.2306 0.0140; 0.2377 0.2478 0.5288; 0.2598 0.5059 0.7814; 0.2408 0.7421 0.0320; 0.2388 0.7426 0.5301; 0.4898 0.0072 0.0280; 0.4909 0.0053 0.5286; 0.5115 0.2437 0.2842; 0.5035 0.2478 0.7789; 0.5075 0.5108 0.0163; 0.4902 0.5046 0.5229; 0.5065 0.7435 0.2742; 0.5089 0.7505 0.7735; 0.7629 0.0078 0.2816; 0.7614 0.0050 0.7784; 0.7382 0.2446 0.0302; 0.7405 0.2445 0.5318; 0.7594 0.5066 0.2792; 0.7629 0.5086 0.7777; 0.7458 0.7526 0.0283; 0.7427 0.7458 0.5262", "O": "0.1372 0.1136 0.1505; 0.1097 0.1170 0.3990; 0.1407 0.1137 0.6494; 0.1073 0.1100 0.9009; 0.1120 0.3649 0.1277; 0.1590 0.3652 0.3851; 0.0816 0.3550 0.6255; 0.1600 0.3534 0.8695; 0.1404 0.6168 0.1536; 0.1068 0.6217 0.4025; 0.1426 0.6105 0.6517; 0.1116 0.6088 0.9026; 0.0887 0.8585 0.1221; 0.1670 0.8624 0.3785; 0.0881 0.8593 0.6295; 0.1725 0.8465 0.8710; 0.3846 0.1546 0.1441; 0.3596 0.1393 0.4002; 0.3905 0.1346 0.6499; 0.3556 0.1283 0.8946; 0.4099 0.3970 0.3629; 0.3377 0.3894 0.6325; 0.3992 0.3794 0.9036; 0.3898 0.6081 0.1504; 0.3598 0.6435 0.4037; 0.3922 0.6323 0.6520; 0.3652 0.6348 0.9006; 0.3391 0.8906 0.1283; 0.4203 0.8994 0.3691; 0.3408 0.8883 0.6248; 0.4175 0.8934 0.8748; 0.6372 0.1123 0.1530; 0.6128 0.1123 0.4049; 0.6395 0.1164 0.6553; 0.6047 0.1218 0.9034; 0.5747 0.3581 0.1278; 0.6636 0.3575 0.3775; 0.5817 0.3563 0.6251; 0.6550 0.3703 0.8816; 0.6463 0.6157 0.1459; 0.6072 0.6121 0.3958; 0.6425 0.6126 0.6455; 0.6147 0.6228 0.8941; 0.5821 0.8540 0.1207; 0.6663 0.8537 0.3711; 0.5891 0.8594 0.6252; 0.6648 0.8644 0.8784; 0.8868 0.1431 0.1519; 0.8616 0.1406 0.4018; 0.8907 0.1367 0.6489; 0.8539 0.1415 0.8986; 0.8380 0.3942 0.1251; 0.9135 0.3954 0.3719; 0.8347 0.3936 0.6271; 0.9130 0.3942 0.8783; 0.8930 0.6373 0.1502; 0.8580 0.6377 0.3991; 0.8938 0.6374 0.6497; 0.8626 0.6383 0.9015; 0.8374 0.8941 0.1311; 0.9166 0.8959 0.3762; 0.8361 0.8953 0.6227; 0.9167 0.8950 0.8747"}}, "notes_on_the_results": {"doubts": ["In LDA the band across the cation planes settled on another way than in r²SCAN+rVV10, so its top (118.3 meV per formula unit) isn't counted as this route's barrier.", "In r²SCAN+rVV10 the band across the cation planes turns sharply at its highest image, which thus wasn't climbing when the band ended. So that barrier is only that image's height, and may be no saddle's.", "In PET-MAD the free path passes through a structure 35 meV per formula unit below both polar states. The barrier that is given counts from the start, and the climb out of that structure is larger."]}, "run_times": ["tighter r²SCAN+rVV10 relaxations of the phases in our DFT code, 6 runs (95 atoms): 74 to 153 s each on 8 vCPUs (Intel Xeon).", "one route's r²SCAN+rVV10 relaxations and elastic bands in our DFT code, with starts and steps from PET-MAD, 3 runs (95 atoms): 1,009 to 2,174 s each on 8 vCPUs (Intel Xeon).", "a search for paths with PET-MAD, and its r²SCAN+rVV10 saddles in our DFT code, 2 runs (95 atoms): 747 to 1,659 s each on 16 vCPUs (AMD EPYC, Intel Xeon).", "r²SCAN+rVV10 single points in our DFT code, with a search for lower electronic states and Bader charges (95 atoms): 2,482 s on 8 vCPUs (Intel Xeon).", "the phases, bands and saddle relaxed again in r²SCAN, in our DFT code, with steps from PET-MAD (95 atoms): 1,657 s on 8 vCPUs (Intel Xeon).", "tighter r²SCAN relaxations of the phases in our DFT code (95 atoms): 331 s on 8 vCPUs (AMD EPYC).", "r²SCAN single points in our DFT code, with a search for lower electronic states (95 atoms): 658 s on 8 vCPUs (Intel Xeon).", "the phases, bands and saddle relaxed again in PBEsol, in our DFT code, with steps from PET-MAD (95 atoms): 4,350 s on 8 vCPUs (Intel Xeon).", "tighter PBEsol relaxations of the phases in our DFT code (95 atoms): 334 s on 8 vCPUs (Intel Xeon).", "PBEsol single points in our DFT code, with a search for lower electronic states (95 atoms): 215 s on 8 vCPUs (Intel Xeon).", "the phases, bands and saddle relaxed again in LDA, in our DFT code, with steps from PET-MAD (95 atoms): 1,578 s on 8 vCPUs (Intel Xeon).", "tighter LDA relaxations of the phases in our DFT code (95 atoms): 218 s on 8 vCPUs (Intel Xeon).", "LDA single points in our DFT code, with a search for lower electronic states (95 atoms): 264 s on 8 vCPUs (Intel Xeon).", "HSE06 single points in our DFT code, with a search for lower electronic states (95 atoms): 1,637 s on 16 vCPUs (AMD EPYC).", "r²SCAN+rVV10 single points in our DFT code, with a search for lower electronic states and Berry phases (95 atoms): 2,972 s on 8 vCPUs (Intel Xeon).", "r²SCAN single points in our DFT code, with a search for lower electronic states and Berry phases (95 atoms): 1,635 s on 8 vCPUs (Intel Xeon).", "PBEsol single points in our DFT code, with a search for lower electronic states and Berry phases (95 atoms): 968 s on 8 vCPUs (Intel Xeon).", "LDA single points in our DFT code, with a search for lower electronic states and Berry phases (95 atoms): 375 s on 8 vCPUs (AMD EPYC)."]}